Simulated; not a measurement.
{"formula": "Gd3Al4AmO12", "space_group": "Pm", "property": "refractive index and optical absorption", "method": {"name": "r²SCAN by independent particles, moved to HSE06's gap, without excitons, local fields, phonons or spin–orbit coupling", "program": "dft", "known_error": "We have no test on magnets, and in our tests on 54 other crystals with direct gaps over 1.2 eV, it missed the refractive index measured below the gap by 3% on average."}, "notes": ["Spin–orbit coupling, which is left out, splits a partly filled f shell, and may change the gap and this spectrum markedly.", "The onsets share the error of HSE06's gap. We have no test on such magnets, and in our tests on four magnetic dioxides of actinides HSE06 missed the measured gap by 0.3 eV on average.", "Coordinates of k are in the reciprocal axes of the conventional cell.", "The remaining notes are on the crystal's structure and ground state.", "Nearly all the compounds of Am from which the hull is built are copies of like elements' compounds, so a missing competing phase is likelier than usual.", "A partly filled 5f shell has several states in r²SCAN, and a calculation can end in one that is up to 0.1 eV per atom above the lowest, with another gap and another ranking of the magnetic orders. In our tests against measurement, r²SCAN bound trivalent americium too weakly, by about 0.8 eV for each Am atom, and tetravalent by 0.4. So it can make americium divalent where it really isn't.", "The ground state's moments on americium are the spins alone, without the orbital moments that spin–orbit coupling brings. In trivalent americium, the usual kind, the orbital moment cancels the spin, so americium may really have no moment.", "r²SCAN puts the filled 5f levels of americium too high and the empty ones too low, so the real gap may be much wider than r²SCAN's, as it was by 1.5 to 2 eV in our tests of three dioxides.", "With spin–orbit coupling a gap in r²SCAN is usually too narrow, so it needn't be nearer the real one than the gap without.", "r²SCAN can choose the wrong magnetic order, or give one to a crystal that really has none."], "caution": "Some of these results are doubtful; see the notes after them.", "values": {"refractive_index_at_long_wavelengths": 1.93, "electronic_permittivity": 3.71, "refractive_index_at_589_nm": 1.95, "refractive_index_at_589_nm_by_polarisation": {"along b": 1.93, "at 3° from c": 1.95, "nearly perpendicular to the bc plane": 1.97}, "birefringence_at_long_wavelengths": 0.028, "birefringence_at_589_nm": 0.035, "abbe_number": 50, "onset_of_direct_absorption_at_1_per_μm_eV": 3.61, "onset_above_band_gap_eV": 0.34, "onset_of_direct_absorption_at_10_per_μm_eV": 3.66, "direct_absorption_at_589_nm_per_μm": 0, "efficiency_of_an_ideal_solar_cell_0.5_μm_thick_by_direct_absorption_percent": 0.8}, "structure": {"cell": {"a": 5.26, "b": 7.477, "c": 5.302, "beta": 89.88}, "sites": [["Gd", "1a", 0, 0, 0], ["Gd", "1a", 0.486, 0, 0.4965], ["Gd", "1b", 0.4989, 0.5, 0.4244], ["Al", "2c", 0.4921, 0.2484, 0.9596], ["Al", "2c", 0.9911, 0.2489, 0.4615], ["Am", "1b", 0.9857, 0.5, 0.9336], ["O", "1a", 0.5625, 0, 0.9416], ["O", "1a", 0.9218, 0, 0.4499], ["O", "1b", 0.0609, 0.5, 0.4626], ["O", "1b", 0.4308, 0.5, 0.9785], ["O", "2c", 0.2062, 0.2141, 0.7458], ["O", "2c", 0.2754, 0.2103, 0.2443], ["O", "2c", 0.7036, 0.2866, 0.6716], ["O", "2c", 0.7747, 0.2805, 0.176]], "relaxed_in": "r²SCAN", "starting_structure": "a guess, made by putting other elements into another crystal's structure, with its cell estimated from like compounds, by learned potentials and a fit to DFT's volumes"}, "ground_state": {"method": "r²SCAN", "program": "dft", "energy_above_hull_meV_per_atom": 5, "magnetic_order": "ferrimagnetic", "kind_of_order_is_decided_in_this_method": false}, "notes_on_the_results": {"notes": ["Every transition is moved up by 2.72 eV, which makes the least direct gap 3.46 eV, as in HSE06. The band gap in HSE06 is 3.27 eV, and without phonons nothing is absorbed between the two. The calculated cell is nearly 2 copies of a smaller one, whose bands it folds together, so the least direct gap here may be an indirect gap of that smaller cell.", "The transition across r²SCAN's least direct gap, at the zone-boundary point k = (0.5, 0, 0.5) in this cell's folded zone, is forbidden or nearly so: its Kane energy 2|p|²/m is under 0.01 eV. No transition at that point up to 3.0 eV higher has a mean Kane energy of 1 eV.", "Some polarisation reaches 1 per μm at 3.53 eV, and at 3.61 eV all of them do, a spread of 0.08 eV. The first polarisation lies along b and the last along b, 0° apart.", "Up to 10 eV, the mean ε₂, smoothed by 0.1 eV, has peaks of 0.72 at 3.7 eV, 0.43 at 5.8 eV and 1.6 at 7.9 eV.", "The shift exceeds the gap that it corrects, so the strength of the absorption near the edge is uncertain. Where that absorption is strong, the index is uncertain too, even at long wavelengths. In a magnet one shift for all transitions is crude, and those within an ion's own shell, which colour many such crystals, are missing. With Am, spin–orbit coupling could lower the edge by anything from almost nothing to about 1.2 eV, and no value from this spectrum is corrected for that. If p, d or f levels of Am form a band edge, spin–orbit coupling mixes them, which can brighten a weak or forbidden transition, though not one that parity forbids, and can shrink the spread between polarisations. r²SCAN misplaces the f levels of Gd and Am, so the transitions from or to them are unreliable.", "The remaining notes are on the crystal's structure and ground state.", "The magnetic order is undecided, since the lowest states are too close to rank with confidence.", "The gap depends on the order: in r²SCAN and on the same k-points, another state, with opposed spins and no net moment, has a gap that is 0.05 eV wider."]}, "run_times": {"this_property": ["HSE06 single point, 2 runs (20 atoms, 32 k-points, spin-polarised): 3.4 to 3.9 min each on 16 vCPUs (Intel Xeon).", "PBEsol+U single point, 2 runs (20 atoms, 12 k-points, spin-polarised): 23 to 27 s each on 4 vCPUs (Intel Xeon).", "PBEsol+U search for the lowest filling of the orbitals (20 atoms, 12 k-points, spin-polarised, light settings): 2.4 min on 4 vCPUs (Intel Xeon).", "r²SCAN single point with independent-particle optics, 2 runs (20 atoms, 192 k-points, spin-polarised): 61 s (1 k-point for the optics, 73 empty bands) and 11 min (99 empty bands, k·p interpolation between the k-points) on 16 vCPUs.", "Together these used 5.3 vCPU-hours."]}}